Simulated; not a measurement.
{"series": "Ions by the loss of H from RuH2Fₙ, in the gas", "what_changes": "the number of F ligands, n", "about": "These values are gathered from the members' own records, and the series may have further members that aren't given here. A pair of members is compared in the methods that have both. The methods disagree on it if two put it in opposite orders, each by more than any stated margin, and it's otherwise too close to tell if one is within that margin. Signs are counted likewise. A percentage is null where the mean size is within the margin. Agreement between methods doesn't show that they're right.", "quantities": [{"quantity": "the threshold at 0 K of dissociative attachment, with the electron on what is lost, in eV", "methods_and_checks": ["A threshold is the least energy that an electron has to bring for the parts at rest, with no barrier or resonance calculated, and a negative one means that the step gives out energy. Single points in PySCF, in a triple-zeta basis with diffuse functions (quadruple zeta for CCSD(T)), on ωB97X-D3(BJ) structures, with a shared spin–orbit shift and, unless the value is vertical, zero-point energy. A member may never have been made. Each ion has the lowest form that any start reached. Other isomers weren't searched for, and may lie lower. Thresholds of attachment aren't checked against measurements."], "members": [{"member": "e⁻ + RuH2 → RuH + H⁻", "ωB97M-V": 1.86, "PBE0-D3(BJ)": 1.92, "r²SCAN-D4": 1.97, "B2GP-PLYP-D3(BJ)": 2.01, "CCSD(T)": 1.9}, {"member": "e⁻ + RuH2F → RuHF + H⁻", "note": "The methods disagree on the spin of RuH2F: in CCSD(T) the quartet, at the anion's structure, is 0.06 eV below the relaxed doublet that is given, in electronic energy. One start of RuH2F rearranged or fell apart, and ended 0.3 eV lower in the search's def2-SVP. The values are for the intact form. The triplet of RuHF lies too close to its quintet to be sure of its spin.", "ωB97M-V": 1.69, "PBE0-D3(BJ)": 1.68, "r²SCAN-D4": 1.79, "B2GP-PLYP-D3(BJ)": 1.75, "CCSD(T)": 1.57}, {"member": "e⁻ + RuH2F2 → RuHF2 + H⁻", "ωB97M-V": 1.61, "PBE0-D3(BJ)": 1.73, "r²SCAN-D4": 1.83, "B2GP-PLYP-D3(BJ)": 1.84, "CCSD(T)": 1.69}], "agreement": {"margin": 0.05, "all methods": {"on_each_member's_sign": {"agree": 3, "disagree": 0}, "on_each_pair's_order": {"agree": 2, "disagree": 1}}, "PBE0-D3(BJ) against ωB97M-V": {"on_each_member's_sign": {"agree": 3, "disagree": 0}, "on_each_pair's_order": {"agree": 2, "disagree": 0, "too_close_to_tell": 1}, "mean_difference": 0.0567, "mean_absolute_difference_as_percent_of_the_mean_size": 3.7, "mean_absolute_difference_in_changes_between_members_as_percent_of_their_mean_size": 52.0}, "r²SCAN-D4 against ωB97M-V": {"on_each_member's_sign": {"agree": 3, "disagree": 0}, "on_each_pair's_order": {"agree": 2, "disagree": 0, "too_close_to_tell": 1}, "mean_difference": 0.143, "mean_absolute_difference_as_percent_of_the_mean_size": 8.3, "mean_absolute_difference_in_changes_between_members_as_percent_of_their_mean_size": 48.0}, "B2GP-PLYP-D3(BJ) against ωB97M-V": {"on_each_member's_sign": {"agree": 3, "disagree": 0}, "on_each_pair's_order": {"agree": 2, "disagree": 1}, "mean_difference": 0.147, "mean_absolute_difference_as_percent_of_the_mean_size": 8.5, "mean_absolute_difference_in_changes_between_members_as_percent_of_their_mean_size": 68.0}, "CCSD(T) against ωB97M-V": {"on_each_member's_sign": {"agree": 3, "disagree": 0}, "on_each_pair's_order": {"agree": 2, "disagree": 1}, "mean_difference": 0.0, "mean_absolute_difference_as_percent_of_the_mean_size": 4.7, "mean_absolute_difference_in_changes_between_members_as_percent_of_their_mean_size": 80.0}}}, {"quantity": "the threshold at 0 K of dissociative ionisation, in eV", "methods_and_checks": ["A threshold is the least energy that an electron has to bring for the parts at rest, with no barrier or resonance calculated, and a negative one means that the step gives out energy. Single points in PySCF, in a triple-zeta basis with diffuse functions (quadruple zeta for CCSD(T)), on ωB97X-D3(BJ) structures, with a shared spin–orbit shift and, unless the value is vertical, zero-point energy. A member may never have been made. Each ion has the lowest form that any start reached. Other isomers weren't searched for, and may lie lower. The check that follows covers only the members that are marked as within it. On 16 measured thresholds of dissociative ionisation (of halomethanes, three hydrides and three carbonyls), ωB97M-V is off by a mean of 0.25 eV (2.1%), which passes the limit of 3% that was set beforehand, as do its trends."], "members": [{"member": "e⁻ + RuH2 → RuH⁺ + H + 2 e⁻", "note": "The methods disagree on the spin of RuH⁺: the triplet is lower in ωB97M-V, by up to 0.20 eV. The relaxed RuH⁺ is taken as the quintet in every method.", "ωB97M-V": 10.85, "PBE0-D3(BJ)": 10.77, "r²SCAN-D4": 10.98, "B2GP-PLYP-D3(BJ)": 10.72, "CCSD(T)": 10.78}, {"member": "e⁻ + RuH2F → RuHF⁺ + H + 2 e⁻", "note": "The methods disagree on the spin of RuH2F: in CCSD(T) the quartet, at the anion's structure, is 0.06 eV below the relaxed doublet that is given, in electronic energy. One start of RuH2F rearranged or fell apart, and ended 0.3 eV lower in the search's def2-SVP. The values are for the intact form.", "ωB97M-V": 11.34, "PBE0-D3(BJ)": 11.17, "r²SCAN-D4": 11.29, "B2GP-PLYP-D3(BJ)": 11.2, "CCSD(T)": 11.27}, {"member": "e⁻ + RuH2F2 → RuHF2⁺ + H + 2 e⁻", "ωB97M-V": 12.94, "PBE0-D3(BJ)": 12.86, "r²SCAN-D4": 12.84, "B2GP-PLYP-D3(BJ)": 12.92, "CCSD(T)": 13.06}], "agreement": {"margin": 0.05, "all methods": {"on_each_member's_sign": {"agree": 3, "disagree": 0}, "on_each_pair's_order": {"agree": 3, "disagree": 0}}, "PBE0-D3(BJ) against ωB97M-V": {"on_each_member's_sign": {"agree": 3, "disagree": 0}, "on_each_pair's_order": {"agree": 3, "disagree": 0}, "mean_difference": -0.11, "mean_absolute_difference_as_percent_of_the_mean_size": 0.9, "mean_absolute_difference_in_changes_between_members_as_percent_of_their_mean_size": 4.3}, "r²SCAN-D4 against ωB97M-V": {"on_each_member's_sign": {"agree": 3, "disagree": 0}, "on_each_pair's_order": {"agree": 3, "disagree": 0}, "mean_difference": -0.00667, "mean_absolute_difference_as_percent_of_the_mean_size": 0.8, "mean_absolute_difference_in_changes_between_members_as_percent_of_their_mean_size": 11.0}, "B2GP-PLYP-D3(BJ) against ωB97M-V": {"on_each_member's_sign": {"agree": 3, "disagree": 0}, "on_each_pair's_order": {"agree": 3, "disagree": 0}, "mean_difference": -0.0967, "mean_absolute_difference_as_percent_of_the_mean_size": 0.8, "mean_absolute_difference_in_changes_between_members_as_percent_of_their_mean_size": 5.7}, "CCSD(T) against ωB97M-V": {"on_each_member's_sign": {"agree": 3, "disagree": 0}, "on_each_pair's_order": {"agree": 3, "disagree": 0}, "mean_difference": -0.00667, "mean_absolute_difference_as_percent_of_the_mean_size": 0.7, "mean_absolute_difference_in_changes_between_members_as_percent_of_their_mean_size": 9.1}}}, {"quantity": "the threshold at 0 K of dissociative attachment, with the electron on what remains, in eV", "methods_and_checks": ["A threshold is the least energy that an electron has to bring for the parts at rest, with no barrier or resonance calculated, and a negative one means that the step gives out energy. Single points in PySCF, in a triple-zeta basis with diffuse functions (quadruple zeta for CCSD(T)), on ωB97X-D3(BJ) structures, with a shared spin–orbit shift and, unless the value is vertical, zero-point energy. A member may never have been made. Each ion has the lowest form that any start reached. Other isomers weren't searched for, and may lie lower. Thresholds of attachment aren't checked against measurements."], "members": [{"member": "e⁻ + RuH2 → RuH⁻ + H", "note": "In ωB97M-V, RuH⁻ is a mixture of spins (⟨S²⟩ is 2.32, against 2.00 for a pure triplet), and no energy is corrected for that.", "ωB97M-V": 1.96, "PBE0-D3(BJ)": 1.9, "r²SCAN-D4": 1.94, "B2GP-PLYP-D3(BJ)": 2.01, "CCSD(T)": 1.88}, {"member": "e⁻ + RuH2F → RuHF⁻ + H", "note": "The methods disagree on the spin of RuH2F: in CCSD(T) the quartet, at the anion's structure, is 0.06 eV below the relaxed doublet that is given, in electronic energy. One start of RuH2F rearranged or fell apart, and ended 0.3 eV lower in the search's def2-SVP. The values are for the intact form.", "ωB97M-V": 0.48, "PBE0-D3(BJ)": 0.51, "r²SCAN-D4": 0.69, "B2GP-PLYP-D3(BJ)": 0.33, "CCSD(T)": 0.38}, {"member": "e⁻ + RuH2F2 → RuHF2⁻ + H", "ωB97M-V": 0.35, "PBE0-D3(BJ)": 0.47, "r²SCAN-D4": 0.69, "B2GP-PLYP-D3(BJ)": 0.4, "CCSD(T)": 0.42}], "agreement": {"margin": 0.05, "all methods": {"on_each_member's_sign": {"agree": 3, "disagree": 0}, "on_each_pair's_order": {"agree": 2, "disagree": 1}}, "PBE0-D3(BJ) against ωB97M-V": {"on_each_member's_sign": {"agree": 3, "disagree": 0}, "on_each_pair's_order": {"agree": 2, "disagree": 0, "too_close_to_tell": 1}, "mean_difference": 0.03, "mean_absolute_difference_as_percent_of_the_mean_size": 7.5, "mean_absolute_difference_in_changes_between_members_as_percent_of_their_mean_size": 11.2}, "r²SCAN-D4 against ωB97M-V": {"on_each_member's_sign": {"agree": 3, "disagree": 0}, "on_each_pair's_order": {"agree": 2, "disagree": 0, "too_close_to_tell": 1}, "mean_difference": 0.177, "mean_absolute_difference_as_percent_of_the_mean_size": 20.4, "mean_absolute_difference_in_changes_between_members_as_percent_of_their_mean_size": 22.4}, "B2GP-PLYP-D3(BJ) against ωB97M-V": {"on_each_member's_sign": {"agree": 3, "disagree": 0}, "on_each_pair's_order": {"agree": 2, "disagree": 1}, "mean_difference": -0.0167, "mean_absolute_difference_as_percent_of_the_mean_size": 9.0, "mean_absolute_difference_in_changes_between_members_as_percent_of_their_mean_size": 12.4}, "CCSD(T) against ωB97M-V": {"on_each_member's_sign": {"agree": 3, "disagree": 0}, "on_each_pair's_order": {"agree": 2, "disagree": 0, "too_close_to_tell": 1}, "mean_difference": -0.0367, "mean_absolute_difference_as_percent_of_the_mean_size": 9.0, "mean_absolute_difference_in_changes_between_members_as_percent_of_their_mean_size": 10.6}}}]}